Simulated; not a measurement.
{"formula": "PdPTe", "space_group": "Pbcn", "property": "one free layer's structure and bands, and the energy to peel it off the crystal", "method": {"name": "r²SCAN+rVV10, with HSE06 for the gap that is marked so", "program": "dft", "known_error": "In our tests its exfoliation energies lay within the wide scatter of measurements for three crystals and 35% under the one measurement for a fourth, the gaps of 11 monolayers were on average a fifth narrower than tunnelling spectra give on a substrate (which itself narrows them), and the ionisation energies of three dichalcogenides were within 0.15 eV of the usual values on a substrate, so that with the narrow gaps their affinities came out 0.4 to 0.6 eV too large, while wide-gap BN's ionisation energy was 1.5 eV too small. Those tests were all without HSE06."}, "notes": ["X lies along the layer's a, and Y along its b.", "The layer's other figures leave out spin–orbit coupling.", "The layer was relaxed with about 14 Å of vacuum between its images, keeping its symmetry, and wasn't tested for distortions or unstable vibrations. Its cell is converged to about 0.3% by its stress, with any steps made between relaxations in fixed cells.", "The space group and the ground state are the bulk crystal's, as are the sizes of the errors in the later notes, though their warnings about the method hold for the layer too.", "The remaining notes are on the crystal's structure and ground state.", "Without spin–orbit coupling, a narrow gap in r²SCAN+rVV10 of a compound of Sb, Te, Hg or Tl can be too wide as well as too narrow."], "caution": "Some of these results are doubtful; see the notes after them.", "structure": {"free_layer": {"layer_group_in_its_standard_setting": "p2/b11", "cell": {"a": 6.02, "b": 6.134, "gamma": 90.0}, "columns": ["element", "x", "y", "height_Å"], "atoms": [["Pd", 0.2642, 0.3552, -1.46], ["Pd", 0.7358, 0.8552, -1.46], ["Pd", 0.2642, 0.1448, 1.46], ["Pd", 0.7358, 0.6448, 1.46], ["P", 0.3843, 0.7116, -1.071], ["P", 0.6157, 0.2116, -1.071], ["P", 0.3843, 0.7884, 1.071], ["P", 0.6157, 0.2884, 1.071], ["Te", 0.1344, 0.9734, -2.278], ["Te", 0.8656, 0.4734, -2.278], ["Te", 0.1344, 0.5266, 2.278], ["Te", 0.8656, 0.0266, 2.278]], "relaxed_in": "r²SCAN+rVV10"}, "bulk_crystal": {"cell": {"a": 14.175, "b": 6.101, "c": 6.16}, "sites": [["Pd", "8d", 0.1042, 0.2317, 0.1441], ["P", "8d", 0.0753, 0.1144, 0.7884], ["Te", "8d", 0.1563, 0.3698, 0.5266]], "relaxed_in": "r²SCAN+rVV10", "starting_structure": "a guess, made by putting other elements into another crystal's structure, and relaxing or resizing it with learned potentials"}}, "values": {"exfoliation_energy_meV_per_Å2": 27.7, "exfoliation_energy_meV_per_atom": 87, "layer_band_gap_eV": 0.96, "layer_gap_is_direct": false, "layer_least_direct_gap_eV": 1.2, "layer_valence_top_at": "X", "layer_conduction_bottom_at": "Γ", "layer_band_gap_hse06_eV": 1.52, "layer_band_gap_with_spin_orbit_eV": 0.93, "layer_ionisation_energy_eV": 5.41, "layer_electron_affinity_eV": 4.45, "layer_magnetic_order": "none", "layer_thickness_between_outermost_nuclei_Å": 4.56, "layer_strain_when_freed_percent": {"least": -1.3, "greatest": -0.4}, "layer_spacing_in_the_crystal_Å": 7.09, "shortest_contact_between_layers_Å": 3.53}, "ground_state": {"method": "r²SCAN+rVV10", "program": "dft", "energy_above_hull_meV_per_atom": 87, "magnetic_order": "none"}, "notes_on_the_results": {"notes": ["Where the edges lie is less sure than the gap, since other valleys may come close.", "In HSE06, by the DFT code, at the same positions and without spin–orbit coupling, the layer's gap is 1.52 eV, indirect by 0.30 eV. The crystal's gap in HSE06 is 0.91 eV.", "In the DFT code's r²SCAN+rVV10, the layer's gap is 0.93 eV with spin–orbit coupling and 0.96 eV without.", "The shortest contact between the crystal's layers is Pd–Te, which may be partly a chemical bond, unlike those in the van der Waals crystals of our tests.", "The remaining notes are on the crystal's structure and ground state.", "Learned potentials relaxed some other structures of this formula and put them higher, and DFT didn't calculate them, so one may still be lower."]}, "run_times": {"this_property": ["r²SCAN+rVV10 single point, 7 runs (24 atoms, 75 k-points): 11 to 76 s each on 16 vCPUs, summing to 4.0 min.", "r²SCAN+rVV10 single point, 3 runs (12 atoms): from 37 s (25 k-points, cell with vacuum) to 43 s (18 k-points) on 4 vCPUs (Intel Xeon), summing to 2.0 min.", "r²SCAN+rVV10 relaxation in a fixed cell, 4 runs (12 atoms, 25 k-points, cell with vacuum): from 7 s to 21 s (both of those: 6 steps) on 16 vCPUs, summing to 43 s.", "r²SCAN+rVV10 single point with band energies, 4 runs (12 atoms, 25 k-points, cell with vacuum): from 18 s (bands at 26 k-points) to 28 s (bands at 78 k-points) on 16 vCPUs, summing to 90 s.", "HSE06 single point with band energies, 2 runs: 32 s (12 atoms, 18 k-points, bands at 5 k-points) and 68 s (24 atoms, 36 k-points, bands at 4 k-points) on 32 vCPUs (Intel Xeon).", "HSE06 single point (24 atoms, 36 k-points): 73 s on 32 vCPUs (Intel Xeon).", "r²SCAN+rVV10+SOC single point with band energies (12 atoms, 18 k-points, bands at 13 k-points): 30 s on 16 vCPUs (Intel Xeon).", "Together these used 3.5 vCPU-hours."]}}